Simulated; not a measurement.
{"formula": "NbCo2Pd", "space_group": "P4/mmm", "property": "magnetocrystalline anisotropy and orbital moments", "method": {"name": "r²SCAN with spin–orbit coupling, in the projected form, by second variation, summed by tetrahedra, without the spins' canting", "program": "dft", "known_error": "On 20 ferromagnetic metals in our tests, given their measured structures and orders, it had the measured easy direction for 16 and the anisotropy constant within a factor of two for 10, but another order can reverse its sign. r²SCAN has no unique form for spins that can tilt. On 60 random magnets with small cells, in the DFT code but with smearing, older PAW data and coarser k-meshes, the spin–orbit part in its multicollinear form, which we trust less, differed from the projected form's by a median of 21%, and had the other sign for 6."}, "notes": ["The anisotropy is for 0 K, and includes the dipolar energy. We haven't tested the orbital moments against measurements.", "The remaining notes are on the crystal's structure and ground state.", "r²SCAN puts the magnetic metals Cr, Fe and Co too low in energy beside many of their compounds, so one that has been made can seem unstable, most of all where that element is among its competing phases.", "r²SCAN can give a metal moments that are too large, or that the real one lacks, and can choose the wrong order."], "values": {"anisotropy_constant_MJ_per_m3": -0.38, "anisotropy_energy_meV_per_magnetic_atom": -0.063, "easy_plane_at_right_angles_to": "c", "direction_is_clear_of_the_k_point_error": true, "field_that_turns_it_out_of_the_plane_T": 4.8, "spin_magnetisation_T": 0.2, "orbital_moments_μB": {"spins along c": {"Nb": -0.006, "Co": 0.033}, "spins along a": {"Nb": -0.007, "Co": 0.035}}}, "structure": {"cell": {"a": 3.813, "c": 3.589}, "sites": [["Nb", "1a", 0, 0, 0], ["Co", "2e", 0, 0.5, 0.5], ["Pd", "1c", 0.5, 0.5, 0]], "relaxed_in": "r²SCAN", "starting_structure": "a calculated one from the Alexandria database"}, "ground_state": {"method": "r²SCAN", "program": "dft", "energy_above_hull_meV_per_atom": 117, "magnetic_order": "ferromagnetic"}, "notes_on_the_results": {"notes": ["Spin–orbit coupling is added to the collinear state by second variation. In r²SCAN the spin moments within atomic spheres are Nb −0.40, Co 0.86 μB. The magnetic atoms are taken to be those of Co.", "The spins lie in the plane at right angles to c. Along c they cost 0.063 meV per magnetic atom more, so K = −0.384 MJ/m³, to within about 0.030 from the k-points and how they are summed.", "In meV per magnetic atom, the energy along a less that along c is made of −0.054 from spin–orbit coupling in second variation with smearing, −0.002 from removing the smearing and −0.006 from the dipolar fields between the atoms (without a sample's shape). Half the change in each element's spin–orbit energy is Nb +0.047, Co −0.039, Pd −0.061. That splits what two elements cause together equally between them, and would add up to the first part if second order were exact.", "Orbital moments are means over a site's atoms, projected on orthogonalised (Löwdin) atomic orbitals, in second variation, and positive where parallel to the atom's spin.", "As a magnet it has no easy axis, and so no magnetic hardness.", "The dipolar part is summed over the spin density of the run without spin–orbit coupling. It leaves out each atom's field on itself, taking an atom to be all the points that lie nearest to it.", "In its projected form, r²SCAN sees the spin density only along the direction that is being tested, so a tilt of the spins away from that direction has no exchange field. Symmetry lets the spins cant when they lie along some of these directions. The projected form leaves out the energy of that canting, which can exceed the whole anisotropy, and reverse its sign.", "The finest k-mesh has 5,488 points. The directions' energies are summed on it by tetrahedra, which have no smearing but converge more slowly with the k-mesh. The density, the spin and orbital moments and the elements' shares have a Gaussian smearing of 0.1 eV. The PAW data and the cutoff, of 561 eV, are the defaults of the DFT code."]}, "run_times": {"this_property": ["r²SCAN single point (4 atoms, 686 k-points, spin-polarised): 12 s on 4 vCPUs (Intel Xeon).", "NumPy and SciPy, dipolar sum over the spin density: 2 s on 4 vCPUs (Intel Xeon).", "r²SCAN single point with force-theorem magnetic anisotropy, continued from the converged state (4 atoms, 686 k-points, 5,488-point k-mesh for the non-self-consistent bands, spin-polarised): 88 s on 4 vCPUs (Intel Xeon).", "Together these used 6.8 vCPU-minutes."]}}